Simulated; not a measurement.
{"formula": "Na3SrEu2Bi3", "space_group": "Amm2", "property": "refractive index and optical absorption", "method": {"name": "r²SCAN+rVV10 by independent particles, moved to HSE06's gap, without excitons, local fields, phonons or spin–orbit coupling", "program": "dft", "known_error": "In our test on PbTe, whose gap spin–orbit coupling nearly closes, this method falsely made it a solar cell of 28% efficiency."}, "notes": ["Spin–orbit coupling, which is left out, may change the gap and this spectrum.", "The onsets share the error of HSE06's gap. In our tests on three rock-salt chalcogenides of divalent europium, HSE06's gap was 1 to 1.5 eV narrower than the measured one, and we have no test on its other compounds.", "The remaining notes are on the crystal's structure and ground state.", "r²SCAN can make the volume of a compound of divalent Eu 5% too small.", "r²SCAN puts europium's filled 4f states too high, so the real gap may be much wider than r²SCAN's.", "The ground state's two gaps alone don't show whether spin–orbit coupling has inverted the bands.", "With spin–orbit coupling a gap in r²SCAN+rVV10 is usually too narrow, unless the bands are inverted, so it needn't be nearer the real one than the gap without.", "r²SCAN+rVV10 can choose the wrong magnetic order, or give one to a crystal that really has none."], "caution": "Some of these results are doubtful; see the notes after them.", "values": {"refractive_index_at_long_wavelengths": 3.13, "electronic_permittivity": 9.77, "refractive_index_at_589_nm": 3.49, "refractive_index_at_589_nm_by_polarisation": {"along a": 3.58, "along b": 3.44, "along c": 3.44}, "birefringence_at_long_wavelengths": 0.084, "birefringence_at_589_nm": 0.14, "abbe_number": null, "onset_of_direct_absorption_at_1_per_μm_eV": 0.86, "onset_above_band_gap_eV": 0.04, "onset_of_direct_absorption_at_10_per_μm_eV": 1.89, "direct_absorption_at_589_nm_per_μm": 8.4, "efficiency_of_an_ideal_solar_cell_0.5_μm_thick_by_direct_absorption_percent": 24.8}, "structure": {"cell": {"a": 4.893, "b": 14.349, "c": 8.219}, "sites": [["Na", "2a", 0, 0, 0], ["Na", "4d", 0, 0.1205, 0.3627], ["Sr", "2b", 0.5, 0, 0.6634], ["Eu", "4e", 0.5, 0.2091, 0.0348], ["Bi", "2b", 0.5, 0, 0.238], ["Bi", "4d", 0, 0.1687, 0.7439]], "relaxed_in": "r²SCAN+rVV10", "starting_structure": "a calculated one from the Open Quantum Materials Database"}, "ground_state": {"method": "r²SCAN+rVV10", "program": "dft", "energy_above_hull_meV_per_atom": 2, "magnetic_order": "antiferromagnetic"}, "notes_on_the_results": {"notes": ["Spin–orbit coupling takes much of r²SCAN+rVV10's gap, so this spectrum, which lacks it, may be far from the real one.", "Every transition is moved up by 0.62 eV, which makes the least direct gap 0.82 eV, as in HSE06. That is also its band gap.", "The transition across r²SCAN+rVV10's least direct gap is weak: its Kane energy 2|p|²/m is 0.47 eV, as a mean over polarisations (1.4 along a, 0.00 along b and 0.00 along c). The first transition at that point whose mean Kane energy is 1 eV or more lies 0.81 eV higher.", "Some polarisation reaches 1 per μm at 0.82 eV, and at 1.23 eV all of them do, a spread of 0.41 eV. By axis, it is first reached at 0.82 eV along a, 1.08 eV along b and 1.23 eV along c.", "Up to 8 eV, the mean ε₂, smoothed by 0.1 eV, has a peak of 17 at 3.6 eV.", "Light of 589 nm lies above the direct gap, so the index there is the real part of a complex one, which we haven't tested and which can change fast with the wavelength. The mean index rises by 0.4326 from 656 to 486 nm, for an Abbe number of 5.8, which doesn't count, since the crystal absorbs at or near those wavelengths.", "Sunlight (AM1.5G) offers 53.4 mA/cm² above the band gap of 0.82 eV, of which a film 500 nm thick on a mirror, with no reflection at its front, absorbs 50.7. With only the radiative loss of a perfect absorber with that gap, a film's efficiency would be 24.8%. That is as uncertain as the absorption near the edge.", "The shift exceeds the gap that it corrects, so the strength of the absorption near the edge is uncertain. Where that absorption is strong, the index is uncertain too, even at long wavelengths. In a magnet one shift for all transitions is crude, and those within an ion's own shell, which colour many such crystals, are missing. With Bi, spin–orbit coupling could lower the edge by anything from almost nothing to about 1.2 eV, and no value from this spectrum is corrected for that. If p, d or f levels of Bi form a band edge, spin–orbit coupling mixes them, which can brighten a weak or forbidden transition, though not one that parity forbids, and can shrink the spread between polarisations. r²SCAN+rVV10 misplaces the f levels of Eu, so the transitions from or to them are unreliable."]}, "run_times": {"this_property": ["HSE06 single point with band energies, 3 runs (18 atoms, 3×3×3 k-mesh, spin-polarised): from 98 s (bands at 6 k-points) to 2.2 min (bands at 5 k-points) on 32 vCPUs (Intel Xeon), summing to 5.5 min.", "PBEsol+U single point, 2 runs (18 atoms, 6 k-points, spin-polarised): 21 s each on 4 vCPUs (Intel Xeon).", "PBEsol+U search for the lowest filling of the orbitals (18 atoms, 6 k-points, spin-polarised, light settings): 2.3 min on 4 vCPUs (Intel Xeon).", "r²SCAN+rVV10 single point with independent-particle optics (18 atoms, 160 k-points, 80-point k-mesh for the optics, 274 bands, k·p interpolation between the k-points, spin-polarised): 2.9 min on 16 vCPUs (AMD EPYC).", "r²SCAN+rVV10 single point with independent-particle optics (18 atoms, 160 k-points, 1 k-point for the optics, 82 empty bands, spin-polarised): 3.0 min on 16 vCPUs (Intel Xeon).", "Together these used 4.7 vCPU-hours."]}}